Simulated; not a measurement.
{"material": "amorphous Si₆₄B₂₆La₁₀ oxide", "nominal_atomic_percent": {"B": 9.22, "La": 3.55, "O": 64.54, "Si": 22.7}, "how_its_cells_were_made": "The learned potential PET-MAD-S 1.6 cooled 6 melts of about 100 atoms (starting temperature 4200 to 4500 K) at 120 K/ps, with its pressure corrected to DFT's, to 45% of their starting temperature, and then to 300 K in a few ps. VASP, in r²SCAN+rVV10 without spin, then relaxed each glass's atoms and volume at 0 K. Springs kept the hot anions from pairing. So fast a quench leaves more disorder than a real glass has, and the composition may really crystallise or unmix.", "caution": "Some of these results are doubtful; see the notes after them.", "cell": "Number 2 of 6. One cell's values scatter about the glass's.", "atoms_in_the_cell": {"B": 10, "La": 4, "O": 67, "Si": 23}, "structure": {"method": "A learned potential's quench, last relaxed in r²SCAN+rVV10 by our DFT code.", "cubic_cell_side_angstrom": 11.489, "positions_angstrom": {"B": [[3.42, 10.93, 1.95], [6.7, 1.66, 6.88], [6.64, 10.49, 10.22], [10.79, 3.79, 3.75], [0.29, 8.05, 3.03], [4.97, 7.59, 0.29], [2.36, 5.91, 6.83], [6.87, 6.72, 8.0], [8.87, 6.38, 7.06], [0.38, 9.26, 7.02]], "La": [[8.86, 0.55, 3.2], [1.98, 1.76, 3.86], [5.91, 4.38, 6.08], [2.38, 5.35, 2.92]], "O": [[0.62, 3.7, 3.58], [10.16, 3.33, 6.9], [8.25, 10.1, 7.15], [0.37, 0.35, 3.2], [1.0, 8.35, 0.2], [4.72, 10.92, 4.43], [0.38, 2.25, 10.28], [4.66, 10.43, 1.93], [8.33, 7.62, 2.35], [10.86, 10.09, 7.28], [3.26, 9.09, 5.48], [9.26, 5.25, 1.79], [3.65, 11.38, 6.84], [10.06, 3.13, 0.39], [9.44, 2.84, 9.36], [6.89, 6.27, 9.32], [2.93, 3.24, 2.04], [0.64, 8.82, 5.74], [11.3, 7.31, 9.59], [1.55, 7.78, 3.62], [6.54, 4.25, 10.94], [2.45, 7.28, 9.85], [6.46, 9.85, 9.09], [8.29, 5.18, 6.53], [10.24, 6.21, 6.85], [9.66, 0.83, 7.66], [10.26, 4.66, 4.66], [9.87, 3.03, 2.98], [2.3, 10.22, 2.24], [2.16, 1.11, 8.68], [3.25, 4.88, 6.99], [4.96, 6.42, 11.05], [2.89, 2.0, 11.08], [10.05, 7.26, 0.37], [4.38, 5.05, 4.08], [3.25, 0.82, 1.85], [10.31, 9.57, 10.69], [6.01, 2.03, 5.83], [5.18, 2.4, 0.8], [5.66, 4.77, 1.79], [11.42, 9.29, 2.68], [6.14, 8.08, 0.83], [2.21, 6.13, 0.87], [4.06, 2.54, 7.71], [10.95, 6.97, 2.82], [3.76, 8.21, 0.45], [5.85, 6.99, 3.14], [9.53, 11.34, 5.22], [6.79, 11.09, 11.27], [9.84, 0.69, 10.77], [0.32, 11.08, 0.69], [6.97, 4.75, 4.12], [5.64, 9.7, 6.6], [6.54, 0.52, 7.64], [1.24, 8.81, 8.01], [5.92, 6.48, 7.14], [6.63, 0.57, 3.05], [9.35, 10.76, 1.45], [7.67, 2.59, 7.39], [2.38, 6.62, 5.65], [1.43, 6.17, 7.77], [7.69, 3.06, 1.5], [4.77, 4.64, 9.1], [8.14, 7.3, 7.67], [2.24, 3.71, 9.22], [6.69, 9.46, 3.15], [2.13, 1.86, 6.06]], "Si": [[10.26, 10.88, 0.16], [2.37, 7.45, 11.48], [1.99, 8.14, 5.18], [0.71, 10.64, 2.19], [9.19, 3.67, 1.62], [3.59, 2.2, 1.02], [6.76, 8.06, 2.34], [6.74, 10.42, 7.56], [9.62, 6.82, 1.85], [11.03, 8.15, 10.96], [6.27, 3.58, 0.9], [5.79, 5.42, 10.11], [3.55, 3.96, 8.33], [9.84, 4.73, 6.19], [3.0, 1.32, 7.28], [5.77, 5.37, 3.29], [1.22, 7.4, 8.81], [5.73, 10.78, 3.13], [10.29, 2.21, 10.57], [9.21, 2.36, 7.83], [1.9, 2.22, 9.83], [4.32, 10.28, 5.86], [9.59, 10.96, 6.75]]}}, "density": {"method": "The volume that VASP's r²SCAN+rVV10 gave after the learned potential's quench.", "known_error": "It was 4% from the measured density (root mean square) in 45 oxide glasses and dense films.", "g_per_cm3": 2.61}, "thermal_conductivity": {"method": "Calculated by the harmonic theory of Allen and Feldman, in r²SCAN+rVV10 without spin, by our plane-wave PAW DFT code. That relaxed the cell's atoms again at its volume, to 0.003 eV/Å, and found its force constants by perturbation theory, at 500 eV and Γ. They were interpolated to 4×4×4 wavevectors, with the long-ranged forces of the Born charges. A mode's diffusivity sums its couplings to the others by the heat flux, and we gave that sum's delta function a Gaussian's standard deviation of 1.5 meV, which is four spacings of the lower half of the modes. The modes have Bose–Einstein statistics, and the structure is frozen at every temperature. Anharmonicity, the long free paths of sound waves, any electrons' heat and a film's interfaces are left out.", "known_error": "It usually reads low, and it failed its check on films. For about 55 bulk oxide glasses at room temperature, it gave a median 0.8 of the measured value, and 0.65 to 1.1 for eight in ten. About a quarter of those were measured as diffusivities, which we multiplied by our own heat capacities. For 19 oxide and nitride films the median was 0.8 too, but that range was 0.5 to 1.6, and it predicted the changes between one laboratory's films no better than assuming none. In–Zn and In–Ga–Zn oxides read 0.45 to 0.75, and no oxide of Hf or Zr could be checked. Other temperatures are nearly unchecked, and the cold values can be much lower still, as Si₃N₄'s was at 100 K.", "cautions": ["Some of these results are doubtful; see the notes after them."], "at_300_k_w_per_m_k": 0.673, "along_x_y_and_z_at_300_k_w_per_m_k": [0.703, 0.645, 0.67], "by_temperature_w_per_m_k": {"100 K": 0.378, "150 K": 0.49, "200 K": 0.569, "250 K": 0.628, "300 K": 0.673, "400 K": 0.736, "500 K": 0.778, "600 K": 0.805}, "notes_on_the_results": {"cautions": ["In this cell, some interpolated modes away from Γ are imaginary, and are left out."]}}, "dielectric_response": {"method": "Perturbation theory in r²SCAN+rVV10 by our DFT code, on a shifted 2×2×2 mesh, with the ions' part from the harmonic modes at Γ. One soft mode can dominate that part in a cell.", "known_error": "These weren't themselves checked against measurements. In 356 oxide cells both constants were a median 2% above those of a method in VASP, whose static constant erred by about 25% against measured oxides. That one was 1.6 to 1.8 times too high for five of nine films with much La or Zr, and only 0.4 to 0.6 of the four highest measured constants, those of Nb₂O₅, SrTa₂O₆, LaLuO₃ and a bismuth borate.", "electronic_dielectric_constant": 2.34, "static_dielectric_constant": 5.16, "mean_born_charges_e": {"B": 2.11, "La": 3.69, "O": -1.66, "Si": 3.27}}, "notes_on_the_results": {"caution": ["In this cell, as last relaxed in r²SCAN+rVV10 by our DFT code, boron has only two neighbours within 2 Å at 1 of 10 sites. The learned potential's fast quench often leaves such atoms, which a real glass needn't have. In r²SCAN+rVV10, cells with them typically have a harmonic mode at 1,800 to 2,100 cm⁻¹, which cells without them lack."]}, "run_times": ["r²SCAN+rVV10 relaxation, perturbation theory with a field and Allen–Feldman sums in our DFT code (104 atoms): 499 s on 16 vCPUs (AMD EPYC)."]}